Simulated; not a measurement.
{"formula": "NaMo3Se3", "space_group": "P6_3/m", "property": "electric field gradients and quadrupole couplings", "method": {"name": "r²SCAN", "program": "dft", "known_error": "These runs use's own PAW data, which differ from the ground state's."}, "notes": ["The gradients are for atoms at rest. Vzz is the tensor's principal value of largest size. A coupling is the size of eQVzz/h, for the isotope's tabulated quadrupole moment Q (Stone, IAEA, INDC(NDS)-0833, 2021)."], "caution": "Some of these results are doubtful; see the notes after them.", "structure": {"cell": {"a": 8.782, "c": 4.48}, "sites": [["Na", "2c", "1/3", "2/3", 0.25], ["Mo", "6h", 0.0452, 0.1913, 0.25], ["Se", "6h", 0.382, 0.2923, 0.25]], "relaxed_in": "r²SCAN", "starting_structure": "a calculated one from the Materials Project"}, "values": {"sites": {"Na": {"Vzz_1e21_V_per_m2": -0.07, "asymmetry": 0.0, "Vzz_axis": "along c", "isotope": "23Na", "quadrupole_coupling_size_MHz": 0.17, "highest_NQR_line_MHz": 0.085}, "Mo": {"Vzz_1e21_V_per_m2": -6.51, "asymmetry": 0.87, "isotope": "95Mo", "quadrupole_coupling_size_MHz": 3.46, "highest_NQR_line_MHz": 0.935}, "Se": {"Vzz_1e21_V_per_m2": -9.2, "asymmetry": 0.49}}}, "ground_state": {"method": "r²SCAN", "program": "dft", "energy_above_hull_meV_per_atom": 0, "magnetic_order": "none"}, "notes_on_the_results": {"notes": ["At Mo and Se, a coarser mesh of k-points may change the gradient by up to a quarter, or by 0.04 × 10²¹ V/m² where it is small.", "Where the asymmetry is near 1, Vzz's sign and axis say little.", "The remaining notes are on the crystal's structure and ground state.", "The ground state's bands, in r²SCAN, touch or overlap only slightly, and that functional can close a real gap."]}, "run_times": {"this_property": ["r²SCAN single point with electric field gradients (14 atoms, 896 k-points): 2.1 min on 4 vCPUs (Intel Xeon).", "r²SCAN single point with electric field gradients on a coarser k-mesh as a check (14 atoms, 396 k-points): 81 s on 4 vCPUs (Intel Xeon).", "Together these used 14 vCPU-minutes."]}}